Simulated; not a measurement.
{"formula": "Ca4Se3S", "space_group": "P4/mmm", "property": "Seebeck coefficient against doping and temperature", "of": {"carriers": "holes"}, "method": {"name": "Boltzmann equation at a constant relaxation time, on HSE06's bands with spin–orbit coupling, as our own script fitted them to its levels and r²SCAN's", "program": "The DFT code and BoltzTraP2 26.3.1", "known_error": "In our only tests with gaps over 1 eV in r²SCAN, on three oxides and TiCoSb, whose gaps reach 2.2 eV, it fell short of all 14 measured coefficients, typically by a third. Our checks add no k-points between the lines that a note describes, so a value can occasionally be off by several times what they show, above all where many bands cross near an edge, as in a supercell."}, "notes": ["Each mass is that of one parabolic band with as many holes and the same conductivity or Seebeck coefficient.", "The values without an axis are for grains of all orientations side by side.", "While one sign of carrier conducts, the coefficient depends on how the relaxation time changes with energy, and not on its length. The second set of values has scattering in proportion to the density of states, which in doped crystals missed measurements by more, nearly always falling short, and sometimes had the wrong sign.", "The highest power factor is sought among the dopings of 10¹⁷ to 10²¹ per cm³ that give the coefficient the carriers' own sign, and leave the Fermi level within 0.5 eV of the gap.", "Doping only moves the Fermi level in the static crystal's bands, which is crude at 10²¹ per cm³. Phonon drag and polarons are left out, and whether the crystal can be so doped or so heated isn't calculated.", "The remaining notes are on the crystal's structure and ground state.", "The gap in r²SCAN+rVV10 is typically 20 to 30% too narrow, by our tests."], "values": {"net_doping_per_cm3": [1e+18, 1e+19, 1e+20, 1e+21], "seebeck_coefficient_microvolt_per_K": {"300 K": [467, 277, 119, 27], "600 K": [573, 376, 190, 59], "900 K": [630, 432, 241, 92]}, "seebeck_coefficient_with_scattering_by_density_of_states_microvolt_per_K": {"300 K": [380, 195, 71, 1], "600 K": [498, 303, 132, 14], "900 K": [560, 363, 177, 32]}, "seebeck_coefficient_by_axis_microvolt_per_K": {"a": {"300 K": [461, 272, 120, 29], "600 K": [573, 376, 193, 63], "900 K": [633, 435, 244, 97]}, "c": {"300 K": [489, 295, 117, 17], "600 K": [572, 374, 183, 42], "900 K": [620, 422, 228, 72]}}, "conductivity_over_relaxation_time_1e18_per_ohm_m_s": {"300 K": [0.043, 0.42, 3.9, 25], "600 K": [0.037, 0.37, 3.5, 25], "900 K": [0.033, 0.33, 3.1, 24]}, "conductivity_over_relaxation_time_by_axis_1e18_per_ohm_m_s": {"a": {"300 K": [0.05, 0.49, 4.3, 30], "600 K": [0.043, 0.42, 4.0, 30], "900 K": [0.038, 0.38, 3.7, 29]}, "c": {"300 K": [0.028, 0.28, 2.9, 15], "600 K": [0.026, 0.26, 2.5, 15], "900 K": [0.022, 0.22, 2.1, 14]}}, "fermi_level_below_the_valence_band_top_eV": {"300 K": [-0.07, 0.0, 0.09, 0.33], "600 K": [-0.21, -0.08, 0.06, 0.32], "900 K": [-0.37, -0.19, 0.01, 0.3]}, "conductivity_mass_in_electron_masses": {"300 K": [0.66, 0.68, 0.73, 1.1], "600 K": [0.76, 0.76, 0.8, 1.1], "900 K": [0.86, 0.86, 0.89, 1.2]}, "seebeck_mass_in_electron_masses": {"300 K": [0.81, 0.85, 0.96, 0.89], "600 K": [0.92, 0.93, 0.95, 1.0], "900 K": [0.96, 0.96, 0.97, 1.1]}, "highest_power_factor_over_relaxation_time_1e10_W_per_m_K2_s": {"300 K": 5.5, "600 K": 13, "900 K": 22}, "doping_at_that_power_factor_per_cm3": {"300 K": 9e+19, "600 K": 2e+20, "900 K": 3e+20}, "seebeck_coefficient_at_that_power_factor_microvolt_per_K": {"300 K": 126, "600 K": 152, "900 K": 152}, "gap_of_these_bands_eV": 2.88}, "structure": {"cell": {"a": 4.139, "c": 11.698}, "sites": [["Ca", "1a", 0, 0, 0], ["Ca", "1b", 0, 0, 0.5], ["Ca", "2h", 0.5, 0.5, 0.2556], ["Se", "1c", 0.5, 0.5, 0], ["Se", "2g", 0, 0, 0.2518], ["S", "1d", 0.5, 0.5, 0.5]], "relaxed_in": "r²SCAN+rVV10", "starting_structure": "a calculated one from the Open Quantum Materials Database"}, "ground_state": {"method": "r²SCAN+rVV10", "program": "dft", "energy_above_hull_meV_per_atom": 9, "magnetic_order": "none"}, "notes_on_the_results": {"notes": ["The bands are r²SCAN's, corrected by a fit to HSE06's own levels at 54 k-points. Near the edges the fit misses a point that is left out of it by about 1 meV, on average.", "The bands have a gap of 2.88 eV, against a gap of 2.39 eV in r²SCAN with spin–orbit coupling.", "Within 0.3 eV of their top, the valence bands have maxima at Γ (one valley) and at Γ (one valley, 0.04 eV lower).", "The sums count the calculated bands' states within 1.2 eV of the band edges, with BoltzTraP2's limit on the Fermi function's argument (fd._FD_XMAX) set to 60. For the second set, our script finds the mean squared velocity at each energy in bins of 0.005 meV, on up to eight randomly shifted k-meshes.", "BoltzTraP2 interpolated the bands from 647 k-points that symmetry leaves distinct, and misses further points near the edges by about 1 meV. The crystal's lattice planes lie up to 11.7 Å apart, so each k-point near a band edge was put on a line of 16 across the zone, at right angles to those planes. As a check, the sums were repeated with lines of half as many, and with a Fourier series that is smoother from one line to the next, each time with other random shifts. That changes the given tables of Seebeck coefficients and conductivities by 1% or less, with a coefficient's size taken as at least 86 μV/K and at most 500."]}, "run_times": {"this_property": ["r²SCAN single point, 2 runs (8 atoms): 9 s (50 k-points) and 10 s (196 k-points) on 4 vCPUs (AMD EPYC).", "r²SCAN single point with band energies, 2 runs (8 atoms, 50 k-points): 8 s (bands at 8 k-points) and 13 s (bands at 40 k-points) on 4 vCPUs (AMD EPYC).", "r²SCAN+SOC single point with band energies, 3 runs (8 atoms, 50 k-points): from 11 s (bands at 30 k-points) to 21 s (bands at 86 k-points) on 16 vCPUs, summing to 50 s.", "r²SCAN+SOC single point with band energies, 2 runs (8 atoms, 50 k-points, bands at 6 k-points): 9 to 18 s each on 4 vCPUs.", "Gaussian-process model of a hybrid's correction to the bands, 3 runs: 1 s each on 4 vCPUs (Intel Xeon), summing to 3 s.", "HSE06+SOC single point with band energies, 2 runs (8 atoms, 16 k-points, light settings): 57 s (bands at 20 k-points) and 86 s (bands at 28 k-points) on 16 vCPUs (AMD EPYC).", "r²SCAN+SOC single point with band energies, 4 runs (8 atoms, 50 k-points, bands at 120 k-points): 32 to 51 s each on 16 vCPUs (Intel Xeon), summing to 2.7 min.", "BoltzTraP2, band interpolation and Boltzmann transport, 3 runs (8 atoms, 12 bands): from 20 s (358 irreducible k-points) to 26 s (647 irreducible k-points) on 4 vCPUs (AMD EPYC), summing to 70 s.", "BoltzTraP2, band interpolation and search for valleys (8 atoms, 12 bands, 173 irreducible k-points): 11 s on 4 vCPUs (AMD EPYC).", "Together these used 1.8 vCPU-hours."]}}